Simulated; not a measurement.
{"formula": "FeTe2O5", "space_group": "Pna2_1", "property": "altermagnetism and spin splitting", "method": {"name": "r²SCAN+U (U = 2.5 eV on Fe)", "program": "dft", "known_error": "Its classing of a given order agreed with a second analysis for all 137 antiferromagnets in our tests, and r²SCAN overstated the largest splitting by 40% in the one metal that we set against photoemission (Yang et al., arXiv:2405.12575)."}, "notes": ["The remaining notes are on the crystal's structure and ground state.", "In our tests on oxides, the gap in r²SCAN with a U missed measured ones by 0.5 eV on average, and was about as often too wide as too narrow.", "r²SCAN+U can choose the wrong magnetic order, or give one to a crystal that really has none.", "With a U, an order of the d orbitals can distort a crystal far more than it really does."], "structure": {"cell": {"a": 6.105, "b": 10.836, "c": 7.277}, "sites": [["Fe", "4a", 0.2485, 0.1936, 0], ["Te", "4a", 0.0116, 0.4059, 0.363], ["Te", "4a", 0.0143, 0.9046, 0.1297], ["O", "4a", 0.0533, 0.3199, 0.1428], ["O", "4a", 0.0536, 0.8181, 0.3475], ["O", "4a", 0.1792, 0.545, 0.3065], ["O", "4a", 0.1861, 0.0422, 0.1897], ["O", "4a", 0.2488, 0.815, 0.9935]], "relaxed_in": "r²SCAN+U (U = 2.5 eV on Fe)", "starting_structure": "a calculated one from the Alexandria database"}, "values": {"is_altermagnet": true, "largest_spin_moment_within_a_sphere_μB": 3.48, "wave_type": "d", "mean_splitting_in_the_top_1_eV_of_filled_states_eV": 0.007, "mean_splitting_in_the_bottom_1_eV_of_empty_states_eV": 0.024, "largest_splitting_in_those_filled_states_eV": 0.023, "is_clearly_below_other_sorts_of_order": true, "best_other_order_less_best_altermagnet_meV_per_magnetic_atom": 0.8}, "ground_state": {"method": "r²SCAN+U", "program": "dft", "energy_above_hull_meV_per_atom": 23, "magnetic_order": "antiferromagnetic"}, "notes_on_the_results": {"notes": ["In the calculated order, spins are parallel out to 6.11 Å, and opposed in all of the Fe–Fe pairs at 6.33 Å and in all at 6.35 Å. The real crystal's pattern can be another.", "It is an altermagnet, of d-wave type. No translation or inversion takes one spin's atoms to the other's, but a twofold screw rotation does. So the two spins' bands are split, with a sign that changes across two surfaces through Γ. Of the orders that were searched, the best that isn't an altermagnet lies 0.8 meV per Fe higher. That compares the best order of each sort on the structure and k-points of the search's rougher runs, and so leaves out what each gains by relaxing. An order that alternates from cell to cell is no altermagnet. For each of the 7 distinct ways to double the cell, the one that is most like this order was also run, with no atom moved from this order's own relaxed structure. The lowest of those, which alternates across the (001) planes, lies 0.8 meV per Fe higher. The energy that is given for the best other order counts the lowest of the doubled cells too.", "The splittings leave out spin–orbit coupling, and are between each band and the same band of the other spin at its k-point. A mean splitting is over a mesh of 251 k-points that is skewed to keep off the planes where symmetry allows no splitting. The largest splitting found in the top 1 eV of the filled states is 0.023 eV, between −0.11 and −0.09 eV from the valence top, at a point near k = (0.35, 0, 0.26). Bands are paired in order of energy, which understates a splitting where they cross. Here k is in the reciprocal axes of the conventional cell.", "Its class and wave type belong to the distorted crystal, and can be others in space group Pbcn, with which the relaxation began.", "The remaining notes are on the crystal's structure and ground state.", "The crystal's relaxation began in space group Pbcn with 32 atoms in the primitive cell, and didn't keep that symmetry."]}, "run_times": {"this_property": ["r²SCAN+U single point with band energies (32 atoms, 90 k-points, bands at 125 k-points, spin-polarised): 2.9 min on 16 vCPUs (AMD EPYC).", "r²SCAN+U single point, 8 runs (spin-polarised): from 46 s (32 atoms, 64 k-points) to 2.7 min (64 atoms, 32 k-points) on 16 vCPUs (AMD EPYC), summing to 14 min.", "Together these used 4.4 vCPU-hours."]}}